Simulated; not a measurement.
{"formula": "KBaPb4", "space_group": "F-43m", "property": "Bader charges", "method": {"name": "r²SCAN, with Bader's analysis of the density", "program": "our DFT code", "known_error": "In our tests on over 100 crystals, our DFT code's and VASP's mean charges of an element differed by 0.01 e in the median, and by about 0.3 e at most, in perchlorates, where our DFT code's match a calculation with all the electrons."}, "notes": ["A Bader charge is not an oxidation state: in a salt it's usually smaller, and in an alloy it also counts how the atoms share the space.", "Our own script averages the atoms' charges, and gives any maximum of the density on a bond between two like atoms of a non-metal or metalloid to those atoms.", "Electrons between the atoms, as in an electride, count as an atom's unless the density has a maximum there.", "The values leave out spin–orbit coupling."], "structure": {"cell": {"a": 9.472}, "sites": [["K", "4a", 0, 0, 0], ["Ba", "4c", 0.25, 0.25, 0.25], ["Pb", "16e", 0.6244, 0.6244, 0.6244]], "relaxed_in": "r²SCAN", "starting_structure": "a calculated one from the Alexandria database"}, "values": {"mean_charges_e": {"K": 0.73, "Ba": 1.23, "Pb": -0.49}, "mean_basin_volumes_Å3": {"K": 23.0, "Ba": 32.7, "Pb": 39.2}}, "ground_state": {"method": "r²SCAN", "program": "our DFT code", "energy_above_hull_meV_per_atom": 27, "magnetic_order": "none"}, "run_times": {"this_property": ["Our DFT code, r²SCAN single point with Bader charges (6 atoms, 432 k-points): 5 s on 4 vCPUs (AMD EPYC)."]}}